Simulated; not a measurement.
{"formula": "Cu2CoTi3S8", "space_group": "R-3m", "property": "magnetocrystalline anisotropy and orbital moments", "method": {"name": "r²SCAN with spin–orbit coupling, in the projected form, by second variation, summed by tetrahedra", "program": "dft", "known_error": "On 20 ferromagnetic metals in our tests, given their measured structures and orders, it had the measured easy direction for 16 and the anisotropy constant within a factor of two for 10, but another order can reverse its sign. r²SCAN has no unique form for spins that can tilt. On 60 random magnets with small cells, in the DFT code but with smearing, older PAW data and coarser k-meshes, the spin–orbit part in its multicollinear form, which we trust less, differed from the projected form's by a median of 21%, and had the other sign for 6. In the projected form, second variation came within 10% of self-consistent runs for 56 of the 58 of those that had both."}, "notes": ["The anisotropy is for 0 K, and includes the dipolar energy. We haven't tested the orbital moments against measurements.", "An element's sites are numbered as they come in the structure.", "The remaining notes are on the crystal's structure and ground state.", "Without a U, r²SCAN can turn an insulating sulfide or selenide with moments into a metal, as r²SCAN did GaV₄S₈ in our tests, though most such metals had no gap in HSE06 either.", "r²SCAN can give a metal moments that are too large, or that the real one lacks, and can choose the wrong order."], "values": {"anisotropy_constant_MJ_per_m3": -0.086, "anisotropy_energy_meV_per_magnetic_atom": -0.13, "easy_plane_at_right_angles_to": "c", "direction_is_clear_of_the_k_point_error": true, "orbital_moments_μB": {"spins along c": {"Cu": 0.002, "Co": 0.007, "Ti": -0.004}, "spins along a": {"Cu": 0.004, "Co": 0.029, "Ti": -0.003}}}, "structure": {"cell": {"a": 6.967, "c": 17.226}, "sites": [["Cu", "6c", 0, 0, 0.3764], ["Co", "3a", 0, 0, 0], ["Ti", "9d", 0.5, 0, 0.5], ["S", "6c", 0, 0, 0.2461], ["S", "18h", 0.1557, 0.8443, 0.0823]], "relaxed_in": "r²SCAN", "starting_structure": "a calculated one from the Materials Project"}, "ground_state": {"method": "r²SCAN", "program": "dft", "energy_above_hull_meV_per_atom": 25, "magnetic_order": "ferromagnetic"}, "notes_on_the_results": {"notes": ["Spin–orbit coupling is added to the collinear state by second variation. In r²SCAN the spin moments within atomic spheres are Cu −0.04, Co 0.75, Ti 0.14, S2 −0.04 μB.", "The spins lie in the plane at right angles to c. Along c they cost 0.130 meV per magnetic atom more, so K = −0.086 MJ/m³, to within about 0.001 from the k-points and how they are summed.", "In meV per magnetic atom, the energy along a less that along c is made of −0.134 from spin–orbit coupling in second variation with smearing, +0.003 from removing the smearing and +0.001 from the dipolar fields between the atoms (without a sample's shape). Half the change in each element's spin–orbit energy is Cu −0.023, Co −0.142, Ti +0.000, S +0.032. That splits what two elements cause together equally between them, and would add up to the first part if second order were exact.", "Orbital moments are means over a site's atoms, projected on orthogonalised (Löwdin) atomic orbitals, in second variation, and positive where parallel to the atom's spin.", "The dipolar part is summed over the spin density of the run without spin–orbit coupling. It leaves out each atom's field on itself, taking an atom to be all the points that lie nearest to it.", "In its projected form, r²SCAN sees the spin density only along the direction that is being tested, so a tilt of the spins away from that direction has no exchange field.", "The finest k-mesh has 1,568 points. The directions' energies are summed on it by tetrahedra, which have no smearing but converge more slowly with the k-mesh. The density, the spin and orbital moments and the elements' shares have a Gaussian smearing of 0.1 eV. The PAW data and the cutoff, of 561 eV, are the defaults of the DFT code."]}, "run_times": {"this_property": ["r²SCAN single point (14 atoms, 196 k-points, spin-polarised): 45 s on 4 vCPUs (Intel Xeon).", "NumPy and SciPy, dipolar sum over the spin density: 17 s on 4 vCPUs (Intel Xeon).", "r²SCAN single point with force-theorem magnetic anisotropy, continued from the converged state (14 atoms, 196 k-points, 1,568-point k-mesh for the non-self-consistent bands, spin-polarised): 5.3 min on 4 vCPUs (Intel Xeon).", "Together these used 26 vCPU-minutes."]}}